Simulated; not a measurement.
{"formula": "LiAl3", "space_group": "Pm-3m", "property": "relaxed structure and ground state", "method": {"name": "HSEsol", "program": "dft", "in_general": "The crystal is relaxed with density functional theory in a plane-wave PAW code, using HSEsol, a hybrid of PBEsol with a quarter of exact exchange at short range, with spin. DFT starts from a learned potential's guess (PET-MAD or PET-OMat) where that lies near the starting structure, and from the starting structure too where the guess goes far. A few collinear magnetic orders are tried wherever a moment survives, and the relaxation keeps the starting symmetry unless such an order lowers it. All this is at 0 K, for perfectly ordered crystals, without zero-point energy, spin–orbit coupling, a Hubbard U or long-range dispersion forces. Here r²SCAN relaxes each crystal first and searches its magnetic orders. HSEsol then relaxes it again on a coarser k-mesh, and its energy is corrected to the usual mesh by the change that r²SCAN shows between the two. In HSE06, where we tested it, that leaves an error of about 2 meV per atom in an insulator, and up to 20 in a metal. Where both functionals give a crystal no moments and a gap of over 0.15 eV, and r²SCAN shows that the coarser mesh displaces its structure, that is corrected in the same way.", "caveats": ["HSEsol keeps HSE06's screening length, which HSE06's authors chose partly by its agreement with 13 solids' measured band gaps."]}, "notes": ["HSEsol began from r²SCAN's result, and ran on a coarser k-mesh. Its energy is corrected to the usual mesh by the change that r²SCAN shows between the two, which in a metal leaves it uncertain by 5 to 20 meV per atom."], "structure": {"cell": {"a": 4}, "sites": [["Li", "1a", 0, 0, 0], ["Al", "3c", 0, 0.5, 0.5]], "relaxed_in": "HSEsol", "starting_structure": "a calculated one from the Materials Project", "before_relaxation": {"space_group": "Pm-3m", "cell": {"a": 3.996}, "sites": [["Li", "1a", 0, 0, 0], ["Al", "3c", 0, 0.5, 0.5]]}}, "values": {"volume_Å3_per_atom": 16.01, "density_g_per_cm3": 2.28, "formation_energy_eV_per_atom": -0.1, "band_gap_eV": 0.0, "magnetic_order": "none"}, "notes_on_the_results": {"notes": ["Relaxed LiAl₃: space group Pm-3m, 4 atoms in the primitive cell, 16.01 Å³ per atom, 2.28 g/cm³", "Neighbours: Li has 12 Al at 2.83 Å [cuboctahedron]. Al has 4 Li at 2.83 Å and 8 Al at 2.83 Å [cuboctahedron].", "Formation energy: −0.100 eV per atom, from bcc Li (space group Im-3m) and fcc Al (space group Fm-3m).", "Magnetism: no moments.", "r²SCAN had relaxed the crystal to 16.01 Å³ per atom.", "Band gap (HSEsol): none, so it is a metal."]}, "run_times": {"this_calculation": ["r²SCAN single point, 5 runs (4 atoms): from 3 s (128 k-points, spin-polarised) to 5 s (3,456 k-points) on 4 vCPUs, summing to 20 s.", "r²SCAN relaxation, 2 runs (4 atoms): 7 s (3,456 k-points, 4 steps) and 8 s (686 k-points, 3 steps) on 4 vCPUs (Intel Xeon).", "HSEsol relaxation (4 atoms, 500 k-points, 2 steps): 14 s on 16 vCPUs (AMD EPYC).", "Together these used 6.1 vCPU-minutes."]}}